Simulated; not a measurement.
{"formula": "MnIrS3", "space_group": "R-3", "property": "lattice thermal conductivity", "of": {"temperature_K": 300}, "method": {"name": "the phonons' Boltzmann equation with three-phonon, four-phonon and isotope scattering but none by electrons or spins, and wave-like tunnelling between branches, on forces from r²SCAN", "program": "The DFT code, phono3py 4.13 and FourPhonon 1.3, with our own scripts for the force constants", "known_error": "In our test on six metals, against the lattice's part in published calculations that have the electrons' scattering, three came within 15% and three were about 2 to 4 times too high, and four carbides and nitrides that we checked for their high values were 4 to 9 times too high."}, "notes": ["The crystal is taken as perfectly ordered, and any mixing of its elements on one kind of site, as in a solid solution, would usually lower the conductivity, and greatly if their masses differ widely.", "The conductivity is a mean over directions, for the perfect lattice as it is at 0 K, whether or not that survives to this temperature.", "The force constants were fitted to the forces in 142 randomly displaced supercells, without the long-range forces of Born charges, which need a gap.", "The forces are those of the ferromagnetic state that was calculated, at 0 K. Heat that the spins carry is left out, and so is their scattering of phonons. That scattering would lower the lattice's part, above all where the spins are disordered.", "In r²SCAN the crystal has no gap, or one of under 0.1 eV. Heat that electrons carry, which is most of a good metal's, is left out, and so is their scattering of phonons. In our test, InAs, InSb and black phosphorus, whose calculated gaps are under 0.1 eV, came within 13% of their measured conductivities. Cu, TiC and θ-TaN came within 15% of the lattice's part in published calculations that have that scattering, but W was 4 times as high. Al was about 2 to 3.5 times as high as published even without it. TiN, HfN, TaC and NbC, which were checked for their high values, were 4 to 9 times as high as published lattice parts.", "The strongest bonds set the cubic forces' share, which says little of a loosely held atom.", "The carriers' medians are weighted by the heat that each mode carries, and that of the free path needn't be the product of the other two. These medians follow whichever modes still carry the heat, so more scattering can raise them.", "Branches are counted from the lowest at each wavevector.", "The phonons' mesh has 1,089 wavevectors, and a listed mode's share of the heat is that of all its equivalent wavevectors together. The modes nearest Γ also stand for the longer waves that the mesh misses, so their shares, and those of the lowest frequencies, depend on the mesh.", "Tunnelling between branches is in the conductivity, and is left out of the shares of the heat and of the medians.", "The heat capacity and the diffusivity too are the vibrations' alone.", "The supercells' electrons are smeared by 0.2 eV, which weakens any anomaly that comes from the Fermi surface.", "Wavevectors q are in the reciprocal axes of the conventional cell.", "The values leave out spin–orbit coupling.", "The remaining notes are on the crystal's structure and ground state.", "Without a U, r²SCAN can turn an insulating sulfide or selenide with moments into a metal, as r²SCAN did GaV₄S₈ in our tests, though most such metals had no gap in HSE06 either.", "r²SCAN can give a metal moments that are too large, or that the real one lacks, and can choose the wrong order."], "caution": "Some of these results are doubtful; see the notes after them.", "structure": {"cell": {"a": 6.134, "c": 16.032}, "sites": [["Mn", "6c", 0, 0, 0.1453], ["Ir", "6c", 0, 0, 0.3436], ["S", "18f", 0.0152, 0.3135, 0.2523]], "relaxed_in": "r²SCAN", "starting_structure": "a calculated one from the Alexandria database"}, "values": {"conductivity_W_per_m_K": 6.8, "conductivity_by_axis_W_per_m_K": {"a": 7.9, "b": 7.9, "c": 4.7}, "isotopically_pure_conductivity_W_per_m_K": 6.9, "conductivity_in_100_nm_grains_W_per_m_K": 3.6, "conductivity_by_axis_within_one_100_nm_grain_W_per_m_K": {"a": 4.2, "b": 4.2, "c": 2.5}, "frequency_below_which_heat_is_carried_in_100_nm_grains_cm-1": {"50%": 62, "90%": 146}, "percent_of_heat_by_the_lowest_three_branches_in_100_nm_grains": 76, "lattice_thermal_diffusivity_mm2_per_s": 3.2, "isochoric_heat_capacity_MJ_per_m3_K": 2.12, "heat_carriers": {"median_free_path_nm": 81, "median_speed_km_per_s": 2.5, "median_lifetime_ps": 28, "percent_of_heat_capacity_that_carries_half_the_heat": 0.62}, "frequency_below_which_heat_is_carried_cm-1": {"50%": 46, "90%": 118}, "percent_of_heat_by_frequency_cm-1": {"0 to 20": 7, "20 to 40": 34, "40 to 60": 28, "60 to 80": 15, "80 to 100": 4, "100 to 120": 3, "120 to 140": 3, "140 to 160": 3, "over 160": 4}, "percent_of_heat_by_branch": {"1": 25, "2": 32, "3": 30, "4": 2, "5": 1, "6": 1, "7 to 30": 9}, "modes_that_carry_the_most_heat": [{"branch": 3, "at": "q = (1/11, 0, 0)", "equivalent_wavevectors": 6, "frequency_cm-1": 30, "speed_km_per_s": 5.1, "lifetime_ps": 120, "percent_of_heat": 9.7}, {"branch": 2, "at": "q = (1/11, 0, 0)", "equivalent_wavevectors": 6, "frequency_cm-1": 17, "speed_km_per_s": 3.0, "lifetime_ps": 140, "percent_of_heat": 4.0}, {"branch": 1, "at": "q = (0, 1/11, 1/3)", "equivalent_wavevectors": 6, "frequency_cm-1": 21, "speed_km_per_s": 2.3, "lifetime_ps": 170, "percent_of_heat": 3.1}, {"branch": 3, "at": "q = (0, 0, 1/3)", "equivalent_wavevectors": 2, "frequency_cm-1": 29, "speed_km_per_s": 4.0, "lifetime_ps": 130, "percent_of_heat": 3.0}, {"branch": 2, "at": "q = (1/11, 1/11, 0)", "equivalent_wavevectors": 6, "frequency_cm-1": 28, "speed_km_per_s": 2.9, "lifetime_ps": 120, "percent_of_heat": 2.6}, {"branch": 3, "at": "q = (1/11, 0, 1/3)", "equivalent_wavevectors": 6, "frequency_cm-1": 42, "speed_km_per_s": 4.5, "lifetime_ps": 38, "percent_of_heat": 2.4}, {"branch": 2, "at": "q = (0, 1/11, 1/3)", "equivalent_wavevectors": 6, "frequency_cm-1": 25, "speed_km_per_s": 2.9, "lifetime_ps": 84, "percent_of_heat": 2.4}, {"branch": 3, "at": "q = (1/11, 1/11, 0)", "equivalent_wavevectors": 6, "frequency_cm-1": 50, "speed_km_per_s": 4.7, "lifetime_ps": 42, "percent_of_heat": 2.4}], "heat_capacity_weighted_anharmonic_linewidth_percent_of_frequency": 1.2, "cubic_forces_at_classical_thermal_displacements_percent_of_harmonic": 16, "four_phonon_percent_of_heat_carrying_phonons_scattering": 4, "tunnelling_percent_of_conductivity": 2}, "ground_state": {"method": "r²SCAN", "program": "dft", "energy_above_hull_meV_per_atom": 106, "magnetic_order": "ferromagnetic"}, "notes_on_the_results": {"notes": ["Its phonons live so long that scattering by electrons, which is left out, may well dominate. So the conductivity may be several times too high, and fall too fast with temperature.", "The conductivity would be 4% higher without four-phonon scattering, and unchanged in the relaxation-time approximation.", "Our own correction for the longest sound waves, which phono3py's mesh samples poorly, gives 13% of the conductivity.", "The grains' walls are taken to scatter every phonon. The conductivity in grains includes 0.14 W/(m K) of tunnelling, which was calculated again with the walls' scattering added to the modes' widths. The values by axis within one grain include tunnelling.", "By the fitted force constants, the lowest optical mode at Γ is 116 cm⁻¹, moving the atoms mostly along c, with 88% of its kinetic energy on Ir; and the lowest mode of the waves that double the cell, at q = (0, 0, 3/2), is 59 cm⁻¹, moving the atoms mostly perpendicular to c, with 76% of its kinetic energy on Ir and 21% on S. A mode can be low because its atoms are heavy, so these shares needn't show which atom is held most loosely.", "A separate calculation of its harmonic spectrum, by frozen waves, found no imaginary mode at its own wavevectors.", "The remaining notes are on the crystal's structure and ground state.", "The Mn ions lie on a symmetry axis and, by a rough count from the net moment, may have their d level partly filled, and no run started from a Jahn–Teller distortion that alternates from ion to ion. So r²SCAN could have missed a gap that needs such a distortion, or an order of the orbitals or charges."]}, "run_times": {"this_property": ["Drawing of randomly displaced supercells: 1 s on 4 vCPUs (Intel Xeon).", "r²SCAN single point, 146 runs (spin-polarised): from 13 s (30 atoms, 32 k-points) to 3.2 min (50 atoms, 72 k-points) on 16 vCPUs, summing to 1.8 h.", "phono3py and FourPhonon, phonon Boltzmann transport with three-phonon scattering and randomly sampled four-phonon processes, after a fit of force constants to given forces (10 atoms, 1,089 three-phonon q-points): 3.1 min on 16 vCPUs (Intel Xeon).", "Together these used 30 vCPU-hours."]}}